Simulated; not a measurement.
{"formula": "Ti2IrPdAl2", "space_group": "P-6m2", "property": "Bader charges", "method": {"name": "r²SCAN, with Bader's analysis of the density", "program": "our DFT code", "known_error": "In our tests on over 100 crystals, our DFT code's and VASP's mean charges of an element differed by 0.01 e in the median, and by about 0.3 e at most, in perchlorates, where our DFT code's match a calculation with all the electrons."}, "notes": ["Sites are numbered by element in the order of the structure's list, and are given only where an element's atoms differ by 0.05 e or more.", "A Bader charge is not an oxidation state: in a salt it's usually smaller, and in an alloy it also counts how the atoms share the space.", "Our own script averages the atoms' charges, and gives any maximum of the density on a bond between two like atoms of a non-metal or metalloid to those atoms.", "Electrons between the atoms, as in an electride, count as an atom's unless the density has a maximum there.", "The values leave out spin–orbit coupling."], "caution": "The crystal's structure or ground state is in some doubt; see the notes after the results.", "values": {"mean_charges_e": {"Ti": 1.23, "Ir": -3.43, "Pd": -2.19, "Al": 1.58}, "charges_of_unlike_sites_e": {"Al1": 1.45, "Al2": 1.7}, "mean_basin_volumes_Å3": {"Ti": 10.6, "Ir": 29.6, "Pd": 24.3, "Al": 7.6}}, "structure": {"cell": {"a": 4.417, "c": 5.34}, "sites": [["Ti", "2g", 0, 0, 0.2383], ["Ir", "1c", "1/3", "2/3", 0], ["Pd", "1f", "2/3", "1/3", 0.5], ["Al", "1d", "1/3", "2/3", 0.5], ["Al", "1e", "2/3", "1/3", 0]], "relaxed_in": "r²SCAN", "starting_structure": "a calculated one from the Open Quantum Materials Database"}, "ground_state": {"method": "r²SCAN", "program": "our DFT code", "energy_above_hull_meV_per_atom": 82, "magnetic_order": "antiferromagnetic"}, "notes_on_the_results": {"notes": ["The remaining notes are on the crystal's structure and ground state.", "DFT often gives a metal weak moments that the real one lacks, so this one's may not be real."]}, "run_times": {"this_property": ["Our DFT code, r²SCAN single point with Bader charges (12 atoms, 605 k-points, spin-polarised): 26 s on 16 vCPUs (AMD EPYC)."]}}